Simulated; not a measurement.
{"film": "amorphous In–Zn oxide (In:Zn = 2:1)", "defect": "one added H", "series": "Added H atoms in amorphous In–Zn oxide (In:Zn = 2:1), from site to site", "method": "Plane-wave PAW DFT in our DFT code, at the one k-point (¼, ¼, ¼) and at the film's own fixed lattice. r²SCAN found the structures, with the middle of a smooth cutoff at 330 eV in the searches and then at 540 eV. HSE06, DD-PBE0 and HISS are single points at those structures, at 510 eV. DD-PBE0 has 1/ε∞ = 0.246 of exact exchange, by the film's calculated ε∞, and HISS is a double range-separated hybrid. An even number of electrons was relaxed without spin, and then tested for a lower magnetic state in r²SCAN, but in the hybrids only at saddles with a narrow gap. \"HSE06, relaxed\" is no single point, but has each structure converged again in HSE06. At each charge DFT relaxed starting structures about the site, and for a full shell that stayed there a learned potential proposed more. The lowest form at the site was taken, which needn't be the lowest in the cell. Where hops were searched, it then settled, step by step, into any lower minimum that it reaches with its electrons kept, either over less than 0.2 eV or, if that minimum is no hop away, by a way no higher than its lowest hop. Values are for the settled form unless they say otherwise. H was searched throughout one sphere, of radius 3.5 Å about an O, so its forms lie at different places. At +1 it's a hydroxyl. At −1 it was searched as H⁻ on metal, and separately as a hydroxyl beside two electrons that metals trap within 4.2 Å of the H, and a level takes the lower of those in each method unless it says otherwise. That second search mostly began by drawing two metals together as the O between them made way. It had no learned potential, hops or settling, so how fast its form arises is unknown, and charge 0 wasn't started from it. A hop moves an O or H by over 1.5 Å to another site, or changes what an H is bonded to. It keeps any trapped electrons at every minimum and saddle on its way, and in r²SCAN has a barrier back of at least 0.15 eV. Its barrier is r²SCAN's highest saddle over the start, with no zero-point energy or correction for images. Where it has several, those within 0.1 eV of that one were tested too, and some lower ones, as where its prefactor is large. Its rate adds the waiting time over any of them that lengthens the wait by a quarter or more in some method. An untested one may still be the slowest. A rate is along that one way, and counts no time in any minimum but the start. A hop's end may fall further. A single hop may be undone, so these aren't the activation energies of diffusion. Climbing-image nudged elastic bands (NEBs) ran towards the likeliest neighbouring minima. A saddle was sought at each hump, and any that converged was relaxed down both sides, until saddles, or NEBs with no hump, joined the two ends, or a few rounds had run. The lowest hops found are given, with each sort of end in turn. Rates are from harmonic transition-state theory with quantum modes and no thermal expansion, times Skodje and Truhlar's tunnelling factor for a parabolic barrier. A prefactor is one saddle's rate divided by exp(−barrier/kT), so it includes the zero-point energy, which the barrier leaves out. Every method's rate has r²SCAN's prefactor, in which any other mode within 15 cm⁻¹ of zero counts as 15. The modes are the whole cell's, at the lower cutoff. Structures and charges are r²SCAN's. In, Ga and Zn count as bonded to O within 2.65, 2.35 and 2.5 Å, and to H within 2.45, 2.2 and 2.25. A bond to O is broken or made if it passes that by 0.15 Å on both sides. Coordinates are in Å from the O, the vacant site, the H or the middle of two H.", "film's_making": "The film is modelled by 8 cubic, periodic and stoichiometric cells of 168 atoms, with no surface and no hydrogen of their own. A learned potential cooled each from a melt, at 30 K/ps from 1,900 to 700 K, at no pressure. Most compositions were cooled more slowly, but those like this one then tend to crystallise. r²SCAN relaxed the cells to zero pressure, though a cube keeps a shear stress of about 1 GPa, and aged them: it put a vacancy (neutral, and +2) or a proton at each O, or a hydride beside each metal atom, relaxed, undid that and relaxed again, and kept any form that was over 0.04 eV lower with no O–O or metal–metal bond. A wider search can still find lower ones. A sputtered or ALD film isn't made so, and its structure may differ.", "known_errors": "At 34 sites r²SCAN's search was repeated with twice the effort and another seed. Of their 50 lowest barriers, 37 stayed within 0.05 eV. The rest moved by a median of 24%, and three several-fold, mostly as the defect began in another form. At the full cutoff and with opposite finite differences, 12 hops' r²SCAN prefactors moved by 0.08 of a decade (root mean square; 20%), but the harmonic approximation itself wasn't tested. Converged again in cells eight times as large, in r²SCAN at the lower cutoff, 61 barriers moved by 0.10 eV (root mean square; 12% of their mean), and most where the defect rearranges the film widely. Nine more had saddles whose filled level lay over r²SCAN's conduction edge or within 0.3 eV of it, and at least four of those ionised. Even with their electrons kept at the defect, the nine fell by 25% on average (17% in HSE06 at those structures), and two by over 75%. At the same structures, 31 r²SCAN barriers differed in VASP by 0.05 eV (root mean square; 6%). Against the RPA at the same structures, 36 barriers of defects with H were on average 12% lower in r²SCAN, and 7 to 8% in HSE06 and DD-PBE0, while HISS's scattered by 12%. For 24 of bare vacancies, the root mean square difference was 5% in HSE06 and DD-PBE0, 10% in r²SCAN and 14% in HISS. ", "lab_check": "We found no measurement of single hops in a film, or of H⁻'s, so only H⁺'s long-range diffusion was tested. For H⁺ in crystalline In₂O₃, HSE06's diffusivity at 450 °C was 6 times the measured one, within our bar of 30 times, but its activation energy was 44% (0.21 eV) too high, which misses our bar of 25%. In amorphous InGaZnO₄, HSE06's diffusivity (a geometric mean of eight cells) was off from four measured ones by a factor of 12 (from the logarithms' root mean square), within the bar of 30, being about 12 times too low at 100 °C and 19 times too high at 400. Its activation energy was 54% (0.44 eV) over the slope through those four, which misses the bar of 25%, and the other methods' were 46 to 68% over. The search was widened after the first comparison, in which HSE06 had a factor of 14 and 61%. The four are from one study, by way of a later paper's figure, of films rich in H whose ratio we took to be 1:1:1, and don't lie on one line: deuterium's slope up to 200 °C is 0.89 eV, and H's from 300 °C is 1.29. In crystalline ZnO, where we set no bar as measured slopes disagree, HSE06's diffusivity at 300 °C was about 85 times two measured ones, which traps may lower. Models of films' anneals and transistors' drift that were built on like calculations have missed their tests against measurements.", "cell": {"atoms": "In48 Zn24 O96", "side_Å": 13.05, "film's_density_g/cm³": 6.48}, "site": "cell 1, site 127, an O that was chosen at random, apart from its cell's others", "charges": [{"charge": "+1", "start": {"hydrogen_is": "a hydroxyl", "hydrogen": [{"nearest_O_Å": 0.98, "next_O_Å": 2.07, "between_those_O_Å": 2.99, "nearest_O's_metals": "Zn at 2.14 Å (5 O), In at 2.17 Å (6 O), In at 2.22 Å (6 O)", "Bader_charge_e": 0.61}]}, "search": "16 relaxations at neighbouring places, 34 NEBs and 47 saddles", "hops": [{"hop": "the proton moves to another O", "saddles_on_the_way": 1, "H_moves_Å": [1.45], "film's_change": {"furthest_move": "O by 0.64 Å", "move_over_0.5_Å": "1 O"}, "saddle": {"its_unstable_mode_moves_most": "H", "hydrogen": [{"nearest_O_Å": 1.216, "next_O_Å": 1.27, "between_those_O_Å": 2.4, "nearest_O's_metals": "Zn at 2.04 Å (5 O), In at 2.12 Å (6 O), In at 2.17 Å (6 O)", "Bader_charge_e": 0.6}], "atoms_within_3.5_Å_of_the_moving_H_xyz": "H 0.00 0.00 0.00; O 0.98 -0.44 0.56; O -1.23 0.34 0.06; In -0.43 -0.02 2.16; Zn 0.48 -2.40 0.31; Zn -1.08 2.32 0.29; Zn -2.48 -0.21 -1.22; O 0.79 -2.05 -1.81; O -0.18 2.09 2.07; O -0.11 2.72 -1.24; O -0.69 -2.13 2.00; In 3.06 -0.09 0.79; O 2.80 0.83 -1.24; Zn 2.00 -0.64 -2.40", "imaginary_wavenumber_cm⁻¹": 1195}, "end": {"hydrogen_is": "a hydroxyl", "hydrogen": [{"nearest_O_Å": 0.98, "next_O_Å": 2.12, "between_those_O_Å": 2.68, "nearest_O's_metals": "Zn at 1.90 Å (4 O), Zn at 2.16 Å (4 O), In at 2.32 Å (6 O)", "Bader_charge_e": 0.6}]}, "end_over_the_start_eV": {"r²SCAN": 0.29, "HSE06": 0.24, "DD-PBE0": 0.24, "HISS": 0.19, "HSE06, relaxed": 0.24}, "barrier_eV": {"r²SCAN": 0.75, "HSE06": 0.73, "DD-PBE0": 0.74, "HISS": 0.8, "HSE06, relaxed": 0.73}, "barrier's_range_across_methods": {"eV": 0.07, "percent_of_their_mean": 9}, "zero-point_change_eV": -0.13, "rates": {"100 °C": {"prefactor_THz": 1800.0, "log10_of_the_rate_per_second": {"r²SCAN": 5.2, "HSE06": 5.4, "DD-PBE0": 5.3, "HISS": 4.5, "HSE06, relaxed": 5.4}, "range_in_decades": 0.9, "H's_rate_over_D's": 6.6}, "250 °C": {"prefactor_THz": 370.0, "log10_of_the_rate_per_second": {"r²SCAN": 7.4, "HSE06": 7.5, "DD-PBE0": 7.5, "HISS": 6.9, "HSE06, relaxed": 7.5}, "range_in_decades": 0.6, "H's_rate_over_D's": 3.4}, "400 °C": {"prefactor_THz": 180.0, "log10_of_the_rate_per_second": {"r²SCAN": 8.7, "HSE06": 8.8, "DD-PBE0": 8.7, "HISS": 8.3, "HSE06, relaxed": 8.8}, "range_in_decades": 0.5, "H's_rate_over_D's": 2.6}}}, {"hop": "the proton moves to another O", "saddles_on_the_way": 3, "at_the_highest": "a rearrangement on the way", "H_moves_Å": [3.16], "film's_change": {"furthest_move": "Zn by 1.70 Å", "move_over_0.5_Å": "3 Zn and 2 O", "bonds_broken": "1 In–O and 3 Zn–O", "bonds_made": "1 In–O and 5 Zn–O"}, "saddle": {"its_unstable_mode_moves_most": "Zn", "hydrogen": [{"nearest_O_Å": 0.989, "next_O_Å": 1.75, "between_those_O_Å": 2.7, "nearest_O's_metals": "Zn at 1.93 Å (4 O), Zn at 1.96 Å (4 O), Zn at 2.49 Å (5 O)", "Bader_charge_e": 0.6}], "moving_O's_metals": "Zn at 2.02 Å (5 O), In at 2.14 Å (6 O), In at 2.22 Å (5 O)", "atoms_within_3.5_Å_of_the_moving_O_xyz": "O 0.00 0.00 0.00; Zn -0.52 -1.34 1.42; In -1.33 -0.80 -1.47; In 2.11 -0.68 0.08; Zn -1.17 1.64 1.51; H -2.69 0.44 0.31; O 1.48 -1.37 1.89; O -2.47 0.20 1.24; Zn 1.11 1.11 -2.37; O -1.26 -2.62 0.03; O -0.91 0.93 -2.65; O 2.45 -0.20 -1.90; O -1.70 2.62 -0.07; O 0.03 -2.00 -2.63", "imaginary_wavenumber_cm⁻¹": 88}, "end": {"hydrogen_is": "a hydroxyl", "hydrogen": [{"nearest_O_Å": 0.977, "next_O_Å": 1.92, "between_those_O_Å": 2.68, "nearest_O's_metals": "Zn at 1.96 Å (4 O), Zn at 2.10 Å (5 O), Zn at 2.14 Å (5 O)", "Bader_charge_e": 0.61}]}, "end_over_the_start_eV": {"r²SCAN": 0.57, "HSE06": 0.57, "DD-PBE0": 0.58, "HISS": 0.64, "HSE06, relaxed": 0.57}, "barrier_eV": {"r²SCAN": 1.07, "HSE06": 1.04, "DD-PBE0": 1.04, "HISS": 1.04, "HSE06, relaxed": 1.04}, "barrier's_range_across_methods": {"eV": 0.04, "percent_of_their_mean": 3}, "zero-point_change_eV": -0.01, "rates": {"100 °C": {"prefactor_THz": 21.0, "log10_of_the_rate_per_second": {"r²SCAN": -1.2, "HSE06": -0.7, "DD-PBE0": -0.7, "HISS": -0.7, "HSE06, relaxed": -0.7}, "range_in_decades": 0.5, "H's_rate_over_D's": 1.0}, "250 °C": {"prefactor_THz": 21.0, "log10_of_the_rate_per_second": {"r²SCAN": 3.0, "HSE06": 3.3, "DD-PBE0": 3.3, "HISS": 3.3, "HSE06, relaxed": 3.3}, "range_in_decades": 0.3, "H's_rate_over_D's": 1.0}, "400 °C": {"prefactor_THz": 21.0, "log10_of_the_rate_per_second": {"r²SCAN": 5.3, "HSE06": 5.6, "DD-PBE0": 5.5, "HISS": 5.6, "HSE06, relaxed": 5.5}, "range_in_decades": 0.3, "H's_rate_over_D's": 1.0}}}, {"hop": "the proton moves to another O", "saddles_on_the_way": 4, "H_moves_Å": [2.57], "film's_change": {"furthest_move": "Zn by 1.43 Å", "move_over_0.5_Å": "4 Zn and 3 O", "bonds_broken": "3 In–O and 4 Zn–O", "bonds_made": "1 In–O and 5 Zn–O"}, "saddle": {"its_unstable_mode_moves_most": "H", "hydrogen": [{"nearest_O_Å": 1.122, "next_O_Å": 1.37, "between_those_O_Å": 2.49, "nearest_O's_metals": "Zn at 2.07 Å (4 O), In at 2.19 Å (5 O), In at 2.20 Å (5 O)", "Bader_charge_e": 0.61}], "atoms_within_3.5_Å_of_the_moving_H_xyz": "H 0.00 0.00 0.00; O -0.09 0.06 -1.12; O -0.12 -0.01 1.37; Zn -1.99 0.21 -0.31; In 1.91 0.91 -1.46; Zn 1.47 1.05 1.84; O 1.40 2.21 0.15; In -0.46 -2.06 1.62; O -1.83 2.01 0.63; O -2.20 -1.72 0.12; O 1.06 -2.60 0.18; Zn -0.32 3.14 0.13; Zn 1.20 -2.29 -1.86; O 2.74 -1.08 -1.38; In -0.55 -0.01 -3.26; In -1.83 0.92 2.61; O 3.11 0.04 1.54", "imaginary_wavenumber_cm⁻¹": 425}, "end": {"hydrogen_is": "a hydroxyl", "hydrogen": [{"nearest_O_Å": 0.975, "next_O_Å": 2.07, "between_those_O_Å": 2.99, "nearest_O's_metals": "Zn at 2.06 Å (4 O), In at 2.17 Å (6 O), In at 2.33 Å (6 O)", "Bader_charge_e": 0.58}]}, "end_over_the_start_eV": {"r²SCAN": 0.57, "HSE06": 0.62, "DD-PBE0": 0.62, "HISS": 0.7, "HSE06, relaxed": 0.62}, "barrier_eV": {"r²SCAN": 1.07, "HSE06": 1.16, "DD-PBE0": 1.16, "HISS": 1.32, "HSE06, relaxed": 1.15}, "barrier's_range_across_methods": {"eV": 0.24, "percent_of_their_mean": 21}, "zero-point_change_eV": -0.16, "rates": {"100 °C": {"prefactor_THz": 1300.0, "log10_of_the_rate_per_second": {"r²SCAN": 0.6, "HSE06": -0.5, "DD-PBE0": -0.6, "HISS": -2.7, "HSE06, relaxed": -0.5}, "range_in_decades": 3.3, "H's_rate_over_D's": 3.1}, "250 °C": {"prefactor_THz": 390.0, "log10_of_the_rate_per_second": {"r²SCAN": 4.2, "HSE06": 3.4, "DD-PBE0": 3.4, "HISS": 1.9, "HSE06, relaxed": 3.5}, "range_in_decades": 2.3, "H's_rate_over_D's": 2.3}, "400 °C": {"prefactor_THz": 210.0, "log10_of_the_rate_per_second": {"r²SCAN": 6.3, "HSE06": 5.6, "DD-PBE0": 5.6, "HISS": 4.5, "HSE06, relaxed": 5.7}, "range_in_decades": 1.8, "H's_rate_over_D's": 1.9}}}]}, {"charge": "−1", "start": {"hydrogen_is": "H on metal", "hydrogen": [{"nearest_O_Å": 2.668, "its_metals": "Zn at 1.67 Å (3 O), In at 2.07 Å (5 O)", "Bader_charge_e": -0.43}]}, "search": "64 relaxations at neighbouring places, 20 NEBs and 24 saddles", "ionising": "It can give electrons to the conduction band, as it becomes a hydroxyl. In r²SCAN the lowest such way found has its top 0.86 eV over the start. That is only an upper bound, and has no rate, since the band lies well over its true edge at this k-point.", "hops": [{"hop": "H moves among the metals", "saddles_on_the_way": 1, "H_moves_Å": [3.42], "film's_change": {"furthest_move": "Zn by 0.77 Å", "move_over_0.5_Å": "2 Zn", "bonds_broken": "1 Zn–O", "bonds_made": "1 Zn–O"}, "saddle": {"its_unstable_mode_moves_most": "H", "hydrogen": [{"nearest_O_Å": 2.568, "its_metals": "In at 1.78 Å (5 O)", "Bader_charge_e": -0.4}], "atoms_within_3.5_Å_of_the_moving_H_xyz": "H 0.00 0.00 0.00; In 1.05 -0.79 1.20; Zn -1.76 -1.20 -0.92; O -2.40 0.55 -0.74; O -0.33 0.21 2.61; O -0.20 -2.15 -1.59; Zn 1.11 2.09 -1.26; O 0.93 0.57 -2.49; O 2.66 -1.12 -0.36; O 0.90 -2.99 0.96; O 2.84 0.40 1.75; Zn -0.23 2.08 2.68; O -0.70 2.97 -1.52; In -1.74 1.54 -2.55; O 1.65 3.05 0.23", "imaginary_wavenumber_cm⁻¹": 156}, "end": {"hydrogen_is": "H on metal", "hydrogen": [{"nearest_O_Å": 2.583, "its_metals": "Zn at 1.72 Å (3 O), In at 1.87 Å (5 O)", "Bader_charge_e": -0.43}]}, "end_over_the_start_eV": {"r²SCAN": 0.14, "HSE06": 0.11, "DD-PBE0": 0.11, "HISS": 0.05, "HSE06, relaxed": 0.1}, "barrier_eV": {"r²SCAN": 0.3, "HSE06": 0.27, "DD-PBE0": 0.26, "HISS": 0.22, "HSE06, relaxed": 0.27}, "barrier's_range_across_methods": {"eV": 0.08, "percent_of_their_mean": 30}, "zero-point_change_eV": -0.01, "rates": {"100 °C": {"prefactor_THz": 9.0, "log10_of_the_rate_per_second": {"r²SCAN": 8.9, "HSE06": 9.3, "DD-PBE0": 9.4, "HISS": 10.0, "HSE06, relaxed": 9.3}, "range_in_decades": 1.1, "H's_rate_over_D's": 1.2}, "250 °C": {"prefactor_THz": 9.6, "log10_of_the_rate_per_second": {"r²SCAN": 10.1, "HSE06": 10.4, "DD-PBE0": 10.4, "HISS": 10.9, "HSE06, relaxed": 10.4}, "range_in_decades": 0.8, "H's_rate_over_D's": 1.2}, "400 °C": {"prefactor_THz": 10.0, "log10_of_the_rate_per_second": {"r²SCAN": 10.8, "HSE06": 11.0, "DD-PBE0": 11.0, "HISS": 11.3, "HSE06, relaxed": 11.0}, "range_in_decades": 0.6, "H's_rate_over_D's": 1.1}}}]}], "note_on_the_runs": "A run of rough relaxations has up to four, with the time of all and the steps of the longest.", "run_times": ["rough r²SCAN relaxations of a search, in our DFT code, 13 runs (169 atoms): 342 to 1,258 s each on 4 vCPUs (AMD EPYC, Intel Xeon).", "rough r²SCAN bands, with their saddles and descents, in our DFT code, 54 runs (169 atoms): 101 to 1,658 s each on 8 vCPUs (AMD EPYC, Intel Xeon).", "r²SCAN saddle search and single point, in our DFT code, 5 runs (169 atoms): 181 to 366 s each on 8 vCPUs (AMD EPYC).", "single points in HSE06, DD-PBE0, HISS, with the search for lower states, in our DFT code, 8 runs (169 atoms): 37 to 63 s each on one H200.", "HSE06 saddle search and single point, in our DFT code, 4 runs (169 atoms): 32 to 39 s each on one H200.", "r²SCAN relaxation and single point, in our DFT code, 4 runs (169 atoms): 158 to 229 s each on 8 vCPUs (AMD EPYC).", "HSE06 relaxation and single point, in our DFT code, 4 runs (169 atoms): 21 to 25 s each on one H200.", "the whole cell's rough r²SCAN force constants, by finite differences, in our DFT code, 5 runs (169 atoms): 163 to 210 s each on one H200.", "rough r²SCAN relaxations of a search, in our DFT code, 9 runs (169 atoms): 86 to 368 s each on 8 vCPUs (AMD EPYC).", "the whole cell's rough r²SCAN force constants, by finite differences, in our DFT code (169 atoms): 237 s on one H100."]}